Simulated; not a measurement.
{"formula": "CsRb2Sn2F7", "space_group": "C2/m", "property": "electric field gradients and quadrupole couplings", "method": {"name": "r²SCAN", "program": "dft", "known_error": "In our tests on 74 crystals, 83 quadrupole couplings of various elements lay typically 10% from the measured ones, and within 25% four times in five, though small ones can be far off."}, "notes": ["The gradients are for atoms at rest. Vzz is the tensor's principal value of largest size. A coupling is the size of eQVzz/h, for the isotope's tabulated quadrupole moment Q (Stone, IAEA, INDC(NDS)-0833, 2021). A site's number counts its element's sites in the structure's order.", "Spin–orbit coupling is left out, which can move the gradients at and beside Sn. In our tests it moved some heavy elements' by next to nothing, and Bi's in Bi₂Se₃ by over half.", "The remaining notes are on the crystal's structure and ground state.", "The gap of a halide in r²SCAN is typically 25 to 35% too narrow, by our tests."], "caution": "Some of these results are doubtful; see the notes after them.", "values": {"sites": {"Cs": {"Vzz_1e21_V_per_m2": 6.28, "asymmetry": 0.97, "isotope": "133Cs", "quadrupole_coupling_size_MHz": 0.52, "highest_NQR_line_MHz": 0.1}, "Rb": {"Vzz_1e21_V_per_m2": 5.09, "asymmetry": 0.12, "Vzz_axis": "along b", "isotope": "87Rb", "quadrupole_coupling_size_MHz": 16.4, "highest_NQR_line_MHz": 8.24}, "Sn": {"Vzz_1e21_V_per_m2": -24.2, "asymmetry": 0.07}, "F1": {"Vzz_1e21_V_per_m2": 7.38, "asymmetry": 0.12}, "F2": {"Vzz_1e21_V_per_m2": 4.13, "asymmetry": 0.34}, "F3": {"Vzz_1e21_V_per_m2": 7.15, "asymmetry": 0.24}}}, "structure": {"cell": {"a": 6.766, "b": 7.392, "c": 11.339, "beta": 104.57}, "sites": [["Cs", "2a", 0, 0, 0], ["Rb", "4i", 0.1364, 0, 0.3562], ["Sn", "4i", 0.4288, 0, 0.7906], ["F", "2b", 0, 0.5, 0], ["F", "4i", 0.2445, 0, 0.6003], ["F", "8j", 0.2177, 0.1911, 0.8096]], "relaxed_in": "r²SCAN", "starting_structure": "a calculated one from the Alexandria database"}, "ground_state": {"method": "r²SCAN", "program": "dft", "energy_above_hull_meV_per_atom": 57, "magnetic_order": "none"}, "notes_on_the_results": {"notes": ["Where the asymmetry is near 1, Vzz's sign and axis say little."]}, "run_times": {"this_property": ["r²SCAN single point with electric field gradients (12 atoms, 144 k-points): 37 s on 4 vCPUs (Intel Xeon)."]}}